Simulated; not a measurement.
{"material": "amorphous Ti₀.₆Si₀.₄O₂ on AlGaAs₂", "family": "amorphous insulators on silicon, germanium and other cubic channels", "design": {"channel": "AlGaAs2", "host": "Ti", "guest": "Si", "share": 0.4, "nitrogen": 0}, "what": "one periodic stack of amorphous Ti₀.₆Si₀.₄O₂ and AlGaAs₂(001), with two interfaces", "formula": "Al24Ga24Ti27As40O102Si18", "method": "A stack is periodic, with two abrupt interfaces on AlGaAs₂(001), and has no native oxide, interlayer, hydrogen or fixed charge. Both of the channel's faces end in Al and Ga. The insulator has just enough extra anions to take the electrons of the faces' cut bonds. The channel is an unstrained, ordered cell of eight atoms, and not a random alloy. The insulator was melted and quenched between the faces by the learned potential PET-MAD, with every mass set to 25 u, under restraints that keep the channel whole, its back bonds free of anions, the anions apart and the film unpolarised. Then r²SCAN relaxed it for up to about eight steps at one k-point, with the channel's inner planes held, and lined up the two sides by the potentials at their atoms. The insulator's edges are medians over 6 cells of the glass alone, which PET-MAD quenched and r²SCAN relaxed. They are from PBE0 with 1/ε∞ of exact exchange, in one snapshot of PET-MAD's zero-point and 300 K vibrations. The channel's edges are HSE06's at r²SCAN's lattice, with the valence edge raised as spin–orbit coupling raises r²SCAN's. The code is our DFT code, but for the channel's lattice and spin–orbit shift and the glass's ε∞, which are VASP's.", "check_against_measurements": {"summary": "This method failed its check, against internal photoemission from one group on 12 channels and photoemission from seven groups on silicon. Between channels, a change in the insulator's conduction edge over the channel's valence edge was 0.68 eV off (root mean square), where 0.5 was allowed and predicting no change gives 0.70. A change of insulator was 0.69 eV off for electrons, against 0.64, and 0.87 for holes, against 0.92. Without silica, both were about twice as far off as predicting no change. Against internal photoemission, the conduction edges of insulators other than silica lay 0.5 eV too low on silicon, on average, and 0.5 eV too high on germanium. Barriers for holes were 0.7 eV too high on average, and Al₂O₃'s and HfO₂'s on silicon 0.9 to 2.3 eV too high. Nine of the alloy channels weren't compared, SiGe among them. The channel's gap, which the barrier for electrons subtracts, is unchecked, as are the density, the permittivity and the bonds.", "properties": {}}, "caveats": ["The potential feels no long-range field, and it sets where the ions near the interface end up, and so the interface's dipole. Melting eight pairs again in r²SCAN moved their mean barriers by up to 0.7 eV, and the standard errors leave that out.", "A stack has a gap if r²SCAN gives it over 0.3 eV at its one k-point. The others are averaged in, and the mean is unsound if they are the majority.", "By our own rule, a cell is partly crystallised if its cations' strongest Bragg peak is over half a perfect crystal's. Glassy ones have 0.15 to 0.4 of it, and some lie between.", "The hybrid's gaps of these glasses can miss those of real films by about 2 eV either way. Silica's is 9.9 eV against a measured 8.9 (Afanas'ev and Stesmans, 2000)."], "this_stack": {"electron_barrier_ev": 0.475, "hole_barrier_ev": 3.908, "r2scan_gap_at_one_k_point_ev": 0.929}, "mean_of_all_stacks": {"electron_barrier_ev": 0.273, "hole_barrier_ev": 4.11, "percent_with_a_gap": 90.0}, "partly_crystallised": false, "strongest_bragg_peak_of_the_cations": 0.192, "mean_atom_of_the_channel_faces": {"bonds_to_insulator_anions": 2.062, "bonds_to_insulator_cations": 0.312, "bonds_along_the_face": 0.0, "share_with_under_four_bonds": 0.125}, "largest_force_left_ev_angstrom": 0.06, "quench_ps": 14.1, "structure_from_learned_potential": {"lattice_angstrom": [[11.347, 0.0, 0.0], [0.0, 11.347, 0.0], [0.0, 0.0, 32.865]], "sites_fractional": [["Al", 0.9873, 0.9607, 0.4357], ["Ga", 0.2888, 0.3045, 0.4194], ["Al", 0.0098, 0.5133, 0.4486], ["Ga", 0.3044, 0.7698, 0.4128], ["Al", 0.5052, 0.0158, 0.4316], ["Ga", 0.7396, 0.2328, 0.4192], ["Al", 0.4217, 0.5379, 0.4503], ["Ga", 0.7459, 0.763, 0.4283], ["As", 0.117, 0.3952, 0.3915], ["As", 0.3776, 0.1352, 0.3873], ["As", 0.129, 0.871, 0.3884], ["As", 0.4068, 0.6152, 0.379], ["As", 0.6189, 0.3868, 0.3921], ["As", 0.8958, 0.115, 0.389], ["As", 0.6231, 0.8849, 0.3857], ["As", 0.8742, 0.6151, 0.3956], ["Al", 0.0056, 0.2544, 0.3465], ["Ga", 0.2496, 0.0065, 0.3458], ["Al", 0.9958, 0.7432, 0.3477], ["Ga", 0.2512, 0.5045, 0.3443], ["Al", 0.5101, 0.2594, 0.3457], ["Ga", 0.7568, 0.0034, 0.345], ["Al", 0.513, 0.7587, 0.3414], ["Ga", 0.7485, 0.4953, 0.3481], ["As", 0.1246, 0.125, 0.3021], ["As", 0.3754, 0.375, 0.3021], ["As", 0.1246, 0.625, 0.3021], ["As", 0.3754, 0.875, 0.3021], ["As", 0.6246, 0.125, 0.3021], ["As", 0.8754, 0.375, 0.3021], ["As", 0.6246, 0.625, 0.3021], ["As", 0.8754, 0.875, 0.3021], ["Al", 0.0, 0.0, 0.259], ["Ga", 0.25, 0.25, 0.259], ["Al", 0.0, 0.5, 0.259], ["Ga", 0.25, 0.75, 0.259], ["Al", 0.5, 0.0, 0.259], ["Ga", 0.75, 0.25, 0.259], ["Al", 0.5, 0.5, 0.259], ["Ga", 0.75, 0.75, 0.259], ["As", 0.1246, 0.375, 0.2158], ["As", 0.3754, 0.125, 0.2158], ["As", 0.1246, 0.875, 0.2158], ["As", 0.3754, 0.625, 0.2158], ["As", 0.6246, 0.375, 0.2158], ["As", 0.8754, 0.125, 0.2158], ["As", 0.6246, 0.875, 0.2158], ["As", 0.8754, 0.625, 0.2158], ["Al", 0.0, 0.25, 0.1726], ["Ga", 0.25, 0.0, 0.1726], ["Al", 0.0, 0.75, 0.1726], ["Ga", 0.25, 0.5, 0.1726], ["Al", 0.5, 0.25, 0.1726], ["Ga", 0.75, 0.0, 0.1726], ["Al", 0.5, 0.75, 0.1726], ["Ga", 0.75, 0.5, 0.1726], ["As", 0.1246, 0.125, 0.1295], ["As", 0.3754, 0.375, 0.1295], ["As", 0.1246, 0.625, 0.1295], ["As", 0.3754, 0.875, 0.1295], ["As", 0.6246, 0.125, 0.1295], ["As", 0.8754, 0.375, 0.1295], ["As", 0.6246, 0.625, 0.1295], ["As", 0.8754, 0.875, 0.1295], ["Al", 0.9948, 0.0034, 0.0884], ["Ga", 0.2498, 0.2502, 0.087], ["Al", 0.0058, 0.4964, 0.0858], ["Ga", 0.2487, 0.7488, 0.0868], ["Al", 0.4984, 0.0042, 0.0834], ["Ga", 0.7457, 0.2475, 0.0857], ["Al", 0.4996, 0.5057, 0.086], ["Ga", 0.7424, 0.7509, 0.085], ["As", 0.1155, 0.355, 0.0434], ["As", 0.3769, 0.143, 0.0407], ["As", 0.1167, 0.8768, 0.0481], ["As", 0.3756, 0.6299, 0.0427], ["As", 0.614, 0.3744, 0.0412], ["As", 0.8693, 0.1181, 0.044], ["As", 0.6061, 0.8621, 0.0402], ["As", 0.8827, 0.6299, 0.0432], ["Al", 0.99, 0.2258, 0.995], ["Ga", 0.234, 0.0128, 0.0078], ["Al", 0.9882, 0.7785, 0.0007], ["Ga", 0.2532, 0.484, 0.01], ["Al", 0.4618, 0.2915, 0.9915], ["Ga", 0.7549, 0.9746, 0.0059], ["Al", 0.4289, 0.7913, 0.9935], ["Ga", 0.7921, 0.4581, 0.015], ["O", 0.1159, 0.2822, 0.7914], ["Ti", 0.132, 0.9152, 0.5326], ["O", 0.9762, 0.8885, 0.5577], ["Ti", 0.8632, 0.8925, 0.5058], ["O", 0.1222, 0.322, 0.6669], ["O", 0.395, 0.9215, 0.7001], ["O", 0.8082, 0.8543, 0.7511], ["O", 0.1931, 0.8218, 0.5725], ["O", 0.3532, 0.3942, 0.9726], ["O", 0.4966, 0.3398, 0.7305], ["Si", 0.6287, 0.3799, 0.7198], ["O", 0.7587, 0.1119, 0.7955], ["Si", 0.2535, 0.9529, 0.8709], ["O", 0.1717, 0.2674, 0.5214], ["O", 0.9773, 0.9919, 0.9035], ["O", 0.3751, 0.2389, 0.7912], ["O", 0.4602, 0.7973, 0.511], ["O", 0.3876, 0.1438, 0.7159], ["Ti", 0.5554, 0.9257, 0.7055], ["O", 0.0161, 0.0398, 0.7877], ["O", 0.0334, 0.5231, 0.8126], ["O", 0.6046, 0.9978, 0.7504], ["Si", 0.5764, 0.7446, 0.8254], ["Ti", 0.011, 0.9973, 0.8412], ["O", 0.8306, 0.7537, 0.5327], ["Si", 0.5718, 0.702, 0.5058], ["Ti", 0.7865, 0.7983, 0.8545], ["Ti", 0.6065, 0.2731, 0.9008], ["O", 0.4177, 0.4832, 0.8023], ["O", 0.3067, 0.6516, 0.4575], ["O", 0.2034, 0.0453, 0.6766], ["O", 0.8647, 0.9134, 0.8278], ["O", 0.8678, 0.7028, 0.6921], ["O", 0.559, 0.6697, 0.6361], ["O", 0.5996, 0.6787, 0.5543], ["O", 0.9834, 0.4104, 0.4866], ["Ti", 0.1133, 0.3321, 0.7224], ["O", 0.7533, 0.041, 0.5969], ["O", 0.5929, 0.2987, 0.836], ["Ti", 0.0723, 0.0245, 0.7372], ["O", 0.251, 0.6268, 0.5337], ["O", 0.9952, 0.57, 0.6406], ["O", 0.5984, 0.7738, 0.7118], ["O", 0.2019, 0.6034, 0.6086], ["O", 0.8201, 0.2961, 0.6109], ["O", 0.0192, 0.97, 0.4889], ["O", 0.4036, 0.2523, 0.5588], ["Si", 0.6531, 0.0003, 0.9163], ["O", 0.9691, 0.2186, 0.9405], ["O", 0.49, 0.0314, 0.4877], ["O", 0.5312, 0.7299, 0.8719], ["O", 0.6332, 0.8799, 0.8228], ["Ti", 0.7105, 0.3885, 0.6314], ["O", 0.8733, 0.8733, 0.9816], ["O", 0.7499, 0.8952, 0.9022], ["O", 0.335, 0.9054, 0.9878], ["O", 0.0547, 0.4776, 0.7355], ["O", 0.6486, 0.1192, 0.8885], ["Ti", 0.7286, 0.2643, 0.8039], ["O", 0.049, 0.174, 0.7158], ["O", 0.5292, 0.5844, 0.4832], ["O", 0.7585, 0.0039, 0.5116], ["O", 0.2143, 0.0098, 0.9142], ["Si", 0.2628, 0.6958, 0.5775], ["O", 0.6222, 0.2157, 0.5372], ["O", 0.2287, 0.0089, 0.7519], ["O", 0.4732, 0.7179, 0.7933], ["O", 0.9481, 0.521, 0.9358], ["O", 0.1349, 0.9016, 0.8474], ["Ti", 0.0144, 0.37, 0.8273], ["Si", 0.5362, 0.7391, 0.5937], ["Si", 0.9196, 0.7573, 0.5709], ["O", 0.394, 0.7295, 0.5893], ["O", 0.5804, 0.3478, 0.6013], ["Si", 0.5366, 0.2333, 0.5756], ["O", 0.527, 0.935, 0.9129], ["O", 0.0891, 0.1429, 0.858], ["O", 0.9048, 0.7447, 0.8854], ["Si", 0.0689, 0.5561, 0.5988], ["Ti", 0.9156, 0.8624, 0.9246], ["O", 0.4061, 0.6115, 0.7179], ["Ti", 0.727, 0.9585, 0.7835], ["Ti", 0.0284, 0.3333, 0.532], ["O", 0.987, 0.6956, 0.7598], ["O", 0.6306, 0.52, 0.7113], ["O", 0.2693, 0.3416, 0.7305], ["O", 0.8655, 0.3258, 0.8185], ["O", 0.0831, 0.629, 0.4724], ["O", 0.3825, 0.8981, 0.4393], ["O", 0.7086, 0.3435, 0.7578], ["O", 0.5427, 0.2499, 0.9496], ["O", 0.6786, 0.3179, 0.6792], ["O", 0.5765, 0.8773, 0.5948], ["Ti", 0.9004, 0.3655, 0.925], ["Si", 0.2042, 0.6747, 0.4907], ["O", 0.0157, 0.6536, 0.5666], ["O", 0.779, 0.234, 0.4747], ["Ti", 0.0854, 0.5968, 0.9361], ["Si", 0.4599, 0.8106, 0.9044], ["Ti", 0.3687, 0.6107, 0.7709], ["O", 0.6721, 0.7648, 0.4784], ["O", 0.8588, 0.7457, 0.6149], ["Si", 0.3832, 0.2642, 0.7418], ["O", 0.9798, 0.1142, 0.6314], ["O", 0.8823, 0.3542, 0.987], ["Si", 0.8705, 0.6378, 0.6484], ["Si", 0.9172, 0.7851, 0.7292], ["O", 0.0572, 0.431, 0.5759], ["O", 0.0374, 0.7593, 0.9493], ["O", 0.6255, 0.1165, 0.4372], ["O", 0.3036, 0.0582, 0.8419], ["Ti", 0.8704, 0.153, 0.5943], ["Ti", 0.2974, 0.3808, 0.9142], ["O", 0.4534, 0.7354, 0.9455], ["O", 0.2753, 0.32, 0.8541], ["O", 0.9441, 0.203, 0.548], ["O", 0.2101, 0.2546, 0.9258], ["O", 0.0065, 0.8904, 0.7153], ["Ti", 0.2218, 0.1937, 0.8252], ["O", 0.3669, 0.3976, 0.4528], ["O", 0.7702, 0.5389, 0.6399], ["O", 0.8687, 0.8647, 0.4484], ["O", 0.1108, 0.1054, 0.982], ["O", 0.0033, 0.3681, 0.8814], ["O", 0.141, 0.5797, 0.985], ["O", 0.2091, 0.5118, 0.9102], ["O", 0.2057, 0.8215, 0.4937], ["Ti", 0.5458, 0.6405, 0.6909], ["Ti", 0.4345, 0.3539, 0.8316], ["O", 0.7463, 0.3499, 0.9091], ["Si", 0.306, 0.0271, 0.7106], ["Ti", 0.6747, 0.1343, 0.4934], ["Ti", 0.1171, 0.1672, 0.6517], ["O", 0.6934, 0.0394, 0.9606], ["O", 0.7051, 0.6786, 0.8268], ["Ti", 0.1097, 0.1281, 0.9239], ["Ti", 0.3797, 0.9217, 0.4955], ["Si", 0.0707, 0.5829, 0.7693], ["O", 0.1991, 0.1681, 0.6021], ["O", 0.5335, 0.1095, 0.6014], ["O", 0.6257, 0.9896, 0.6619], ["O", 0.3381, 0.8428, 0.8807], ["O", 0.2094, 0.624, 0.773], ["O", 0.2599, 0.0223, 0.5291], ["Si", 0.6238, 0.0026, 0.613], ["O", 0.4559, 0.3742, 0.8893], ["Ti", 0.2645, 0.1798, 0.5538]]}, "structure_after_r2scan": {"lattice_angstrom": [[11.347, 0.0, 0.0], [0.0, 11.347, 0.0], [0.0, 0.0, 32.865]], "sites_fractional": [["Al", 0.9798, 0.9606, 0.4352], ["Ga", 0.2809, 0.3022, 0.4198], ["Al", 0.0015, 0.5124, 0.4473], ["Ga", 0.2959, 0.7686, 0.4125], ["Al", 0.4981, 0.0168, 0.4309], ["Ga", 0.7342, 0.2326, 0.4183], ["Al", 0.4077, 0.5378, 0.4522], ["Ga", 0.7382, 0.7613, 0.4295], ["As", 0.1123, 0.3952, 0.3914], ["As", 0.3708, 0.136, 0.387], ["As", 0.1229, 0.8704, 0.3886], ["As", 0.4041, 0.6157, 0.3805], ["As", 0.6149, 0.3871, 0.3924], ["As", 0.8908, 0.1153, 0.3894], ["As", 0.6196, 0.8849, 0.3864], ["As", 0.8677, 0.6161, 0.3958], ["Al", 0.0034, 0.2529, 0.3464], ["Ga", 0.2469, 0.0038, 0.3455], ["Al", 0.9924, 0.7411, 0.3475], ["Ga", 0.2505, 0.5039, 0.3446], ["Al", 0.508, 0.2585, 0.3458], ["Ga", 0.7542, 0.002, 0.345], ["Al", 0.511, 0.7572, 0.3418], ["Ga", 0.7454, 0.4941, 0.3476], ["As", 0.1246, 0.125, 0.3021], ["As", 0.3754, 0.375, 0.3021], ["As", 0.1246, 0.625, 0.3021], ["As", 0.3754, 0.875, 0.3021], ["As", 0.6246, 0.125, 0.3021], ["As", 0.8754, 0.375, 0.3021], ["As", 0.6246, 0.625, 0.3021], ["As", 0.8754, 0.875, 0.3021], ["Al", 0.0, 0.0, 0.259], ["Ga", 0.25, 0.25, 0.259], ["Al", 0.0, 0.5, 0.259], ["Ga", 0.25, 0.75, 0.259], ["Al", 0.5, 0.0, 0.259], ["Ga", 0.75, 0.25, 0.259], ["Al", 0.5, 0.5, 0.259], ["Ga", 0.75, 0.75, 0.259], ["As", 0.1246, 0.375, 0.2158], ["As", 0.3754, 0.125, 0.2158], ["As", 0.1246, 0.875, 0.2158], ["As", 0.3754, 0.625, 0.2158], ["As", 0.6246, 0.375, 0.2158], ["As", 0.8754, 0.125, 0.2158], ["As", 0.6246, 0.875, 0.2158], ["As", 0.8754, 0.625, 0.2158], ["Al", 0.0, 0.25, 0.1726], ["Ga", 0.25, 0.0, 0.1726], ["Al", 0.0, 0.75, 0.1726], ["Ga", 0.25, 0.5, 0.1726], ["Al", 0.5, 0.25, 0.1726], ["Ga", 0.75, 0.0, 0.1726], ["Al", 0.5, 0.75, 0.1726], ["Ga", 0.75, 0.5, 0.1726], ["As", 0.1246, 0.125, 0.1295], ["As", 0.3754, 0.375, 0.1295], ["As", 0.1246, 0.625, 0.1295], ["As", 0.3754, 0.875, 0.1295], ["As", 0.6246, 0.125, 0.1295], ["As", 0.8754, 0.375, 0.1295], ["As", 0.6246, 0.625, 0.1295], ["As", 0.8754, 0.875, 0.1295], ["Al", 0.9974, 0.0013, 0.0884], ["Ga", 0.2515, 0.2482, 0.0871], ["Al", 0.0069, 0.4951, 0.0859], ["Ga", 0.2516, 0.7463, 0.0872], ["Al", 0.5001, 0.0028, 0.0837], ["Ga", 0.7479, 0.2464, 0.0863], ["Al", 0.5018, 0.5037, 0.0863], ["Ga", 0.7445, 0.7495, 0.0856], ["As", 0.1178, 0.3545, 0.0429], ["As", 0.3805, 0.1418, 0.0405], ["As", 0.12, 0.8739, 0.0481], ["As", 0.3807, 0.6299, 0.0427], ["As", 0.6171, 0.3723, 0.0415], ["As", 0.8727, 0.1187, 0.0443], ["As", 0.6094, 0.8614, 0.0403], ["As", 0.884, 0.6291, 0.0429], ["Al", 0.9922, 0.2268, 0.9951], ["Ga", 0.2395, 0.0086, 0.0087], ["Al", 0.9915, 0.7754, 0.0012], ["Ga", 0.2585, 0.4831, 0.0109], ["Al", 0.4682, 0.2912, 0.9923], ["Ga", 0.7581, 0.976, 0.0067], ["Al", 0.4374, 0.7909, 0.9941], ["Ga", 0.7928, 0.4584, 0.0143], ["O", 0.1114, 0.2833, 0.7947], ["Ti", 0.1217, 0.9186, 0.5321], ["O", 0.9687, 0.8937, 0.5584], ["Ti", 0.8559, 0.9015, 0.5055], ["O", 0.1132, 0.3256, 0.6667], ["O", 0.4111, 0.9333, 0.6936], ["O", 0.816, 0.8582, 0.7514], ["O", 0.1856, 0.8264, 0.5722], ["O", 0.3596, 0.3938, 0.9731], ["O", 0.4909, 0.351, 0.7322], ["Si", 0.6247, 0.3817, 0.7196], ["O", 0.7778, 0.1121, 0.7997], ["Si", 0.2612, 0.9525, 0.8716], ["O", 0.1643, 0.2743, 0.5163], ["O", 0.9844, 0.9874, 0.9053], ["O", 0.3728, 0.2415, 0.7915], ["O", 0.4476, 0.7998, 0.5119], ["O", 0.3916, 0.149, 0.7164], ["Ti", 0.5688, 0.932, 0.7048], ["O", 0.0345, 0.0325, 0.7895], ["O", 0.0383, 0.5357, 0.8142], ["O", 0.6198, 0.0105, 0.7487], ["Si", 0.5804, 0.7521, 0.8245], ["Ti", 0.0175, 0.9913, 0.8438], ["O", 0.8164, 0.7661, 0.5333], ["Si", 0.5571, 0.7011, 0.5072], ["Ti", 0.7883, 0.7969, 0.8552], ["Ti", 0.6118, 0.2767, 0.9013], ["O", 0.4187, 0.4856, 0.8034], ["O", 0.2921, 0.6508, 0.4571], ["O", 0.223, 0.063, 0.6678], ["O", 0.8729, 0.909, 0.8289], ["O", 0.8643, 0.7045, 0.6916], ["O", 0.5529, 0.6812, 0.6386], ["O", 0.5882, 0.684, 0.556], ["O", 0.9703, 0.4084, 0.4851], ["Ti", 0.1094, 0.3299, 0.7221], ["O", 0.7498, 0.0432, 0.5933], ["O", 0.5951, 0.2976, 0.8345], ["Ti", 0.0767, 0.0184, 0.7379], ["O", 0.2424, 0.6313, 0.5338], ["O", 0.9803, 0.5679, 0.6382], ["O", 0.6042, 0.7786, 0.7152], ["O", 0.1877, 0.6083, 0.608], ["O", 0.8085, 0.3012, 0.6099], ["O", 0.0109, 0.9754, 0.4887], ["O", 0.3907, 0.2474, 0.5609], ["Si", 0.6603, 0.0065, 0.9168], ["O", 0.9757, 0.2198, 0.9402], ["O", 0.4792, 0.0341, 0.487], ["O", 0.5477, 0.741, 0.8724], ["O", 0.636, 0.8872, 0.8206], ["Ti", 0.697, 0.3955, 0.6288], ["O", 0.8759, 0.871, 0.9822], ["O", 0.7548, 0.9006, 0.9019], ["O", 0.3394, 0.9014, 0.9878], ["O", 0.0515, 0.4742, 0.7382], ["O", 0.6571, 0.1243, 0.8883], ["Ti", 0.7306, 0.2632, 0.8029], ["O", 0.0589, 0.1682, 0.7161], ["O", 0.5084, 0.5812, 0.4879], ["O", 0.7478, 0.0097, 0.5092], ["O", 0.2253, 0.0108, 0.9149], ["Si", 0.2533, 0.6999, 0.5775], ["O", 0.6085, 0.2157, 0.5373], ["O", 0.2345, 0.9956, 0.743], ["O", 0.4719, 0.7232, 0.7948], ["O", 0.9587, 0.5177, 0.9357], ["O", 0.1409, 0.8958, 0.8505], ["Ti", 0.009, 0.3807, 0.8258], ["Si", 0.5256, 0.7457, 0.5952], ["Si", 0.9081, 0.764, 0.5706], ["O", 0.3838, 0.7302, 0.5917], ["O", 0.5669, 0.3565, 0.5991], ["Si", 0.5262, 0.2356, 0.5761], ["O", 0.5327, 0.9437, 0.9138], ["O", 0.0923, 0.1369, 0.8603], ["O", 0.8997, 0.7393, 0.8875], ["Si", 0.0564, 0.5598, 0.5966], ["Ti", 0.9165, 0.86, 0.9261], ["O", 0.4145, 0.6157, 0.719], ["Ti", 0.7358, 0.9637, 0.7836], ["Ti", 0.02, 0.3349, 0.5298], ["O", 0.9927, 0.6977, 0.7576], ["O", 0.6365, 0.5233, 0.7164], ["O", 0.2644, 0.3407, 0.7306], ["O", 0.8562, 0.347, 0.8157], ["O", 0.0702, 0.626, 0.4739], ["O", 0.3736, 0.8984, 0.439], ["O", 0.7073, 0.3204, 0.7531], ["O", 0.5484, 0.2512, 0.9497], ["O", 0.6592, 0.3265, 0.6761], ["O", 0.5645, 0.8849, 0.5958], ["Ti", 0.9052, 0.3654, 0.9253], ["Si", 0.1915, 0.6757, 0.4907], ["O", 0.001, 0.6579, 0.5651], ["O", 0.7678, 0.2418, 0.4746], ["Ti", 0.0942, 0.5967, 0.9364], ["Si", 0.471, 0.8169, 0.9052], ["Ti", 0.3726, 0.6127, 0.7715], ["O", 0.6561, 0.7561, 0.4778], ["O", 0.8489, 0.7503, 0.6149], ["Si", 0.3814, 0.2682, 0.7425], ["O", 0.9695, 0.1197, 0.6335], ["O", 0.8837, 0.3537, 0.9865], ["Si", 0.86, 0.6409, 0.6476], ["Si", 0.9199, 0.7863, 0.7277], ["O", 0.0483, 0.4349, 0.5733], ["O", 0.0395, 0.7574, 0.9496], ["O", 0.618, 0.1181, 0.4366], ["O", 0.3039, 0.0566, 0.8406], ["Ti", 0.8644, 0.1581, 0.5944], ["Ti", 0.3043, 0.3789, 0.9156], ["O", 0.4667, 0.7388, 0.9456], ["O", 0.2814, 0.3166, 0.8558], ["O", 0.939, 0.2028, 0.5482], ["O", 0.2143, 0.254, 0.9275], ["O", 0.0089, 0.8906, 0.7125], ["Ti", 0.219, 0.1944, 0.8277], ["O", 0.3582, 0.3958, 0.4533], ["O", 0.7541, 0.5463, 0.6408], ["O", 0.8611, 0.8651, 0.4492], ["O", 0.1133, 0.103, 0.9828], ["O", 0.0029, 0.3644, 0.8789], ["O", 0.1486, 0.5805, 0.9851], ["O", 0.2164, 0.5088, 0.9106], ["O", 0.1901, 0.8223, 0.4932], ["Ti", 0.555, 0.6452, 0.6932], ["Ti", 0.4374, 0.3534, 0.8319], ["O", 0.7503, 0.3554, 0.9091], ["Si", 0.3148, 0.0332, 0.704], ["Ti", 0.664, 0.1411, 0.4921], ["Ti", 0.1129, 0.1726, 0.6493], ["O", 0.7022, 0.0442, 0.961], ["O", 0.7078, 0.6841, 0.8239], ["Ti", 0.1166, 0.1254, 0.9262], ["Ti", 0.37, 0.9246, 0.4944], ["Si", 0.0736, 0.5852, 0.7694], ["O", 0.1728, 0.18, 0.5964], ["O", 0.5338, 0.118, 0.6051], ["O", 0.6434, 0.9895, 0.6611], ["O", 0.3494, 0.8445, 0.8806], ["O", 0.2131, 0.6239, 0.7713], ["O", 0.2485, 0.0264, 0.5273], ["Si", 0.6228, 0.0071, 0.6126], ["O", 0.4621, 0.3746, 0.8893], ["Ti", 0.2504, 0.1842, 0.5501]]}, "definitions": "The barrier for holes is the channel's valence edge less the insulator's, and that for electrons is the insulator's conduction edge less the channel's. By our own rule, the glass's valence edge passes over one filled level for every 20 anions, which in oxides usually puts it 0.2 to 0.7 eV under the highest, and with nitrogen can put it further. Its conduction edge passes over up to as many empty levels that are spread over fewer than ten atoms.", "run_times": ["r²SCAN and HSE06 on the channel's crystal in our DFT code (8 atoms): 41 s on 16 vCPUs (AMD EPYC).", "melt, quench and vibrations of the glass with PET-MAD, 6 runs (105 atoms): 3,016 to 3,149 s each on 4 vCPUs (AMD EPYC).", "r²SCAN relaxation of the glass in our DFT code, 6 runs (105 atoms): 225 to 812 s each on 16 vCPUs (AMD EPYC, Intel Xeon).", "levels of the glass in our DFT code, once with HSE06 and twice with dielectric-dependent PBE0, 6 runs (105 atoms): 251 to 456 s each on 16 vCPUs (AMD EPYC, Intel Xeon).", "melt and quench of the insulator on the channel with PET-MAD, 10 runs (235 atoms): 505 to 1,388 s each on 16 vCPUs (AMD EPYC, Intel Xeon).", "r²SCAN relaxation of the stack in our DFT code, 10 runs (235 atoms): 285 to 1,510 s each on 16 vCPUs (AMD EPYC, Intel Xeon)."]}